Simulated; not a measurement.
{"formula": "KHfS2F", "space_group": "P2_1/m", "property": "point defect", "of": {"defect": "interstitial H"}, "method": {"name": "HSE06 supercell at one k-point, with the atoms held where r²SCAN left them after a search in PBEsol, and corrected for its size", "program": "VASP 6.6.1, with our DFT code for the band gap and the permittivities, and pydefect 0.10.1 for the correction", "known_error": "Hydrogen's levels were 0.09 eV from measured ones on average in eight semiconductors."}, "notes": ["Charges from +1 to −1 were calculated, in a supercell of 50 atoms whose images lie 10.3 Å apart. There, at one mean-value k-point, away from Γ, VASP relaxed eleven defect structures with PBEsol, and then, with r²SCAN, the best at each charge that the defect held. A relaxation stops, often at its first step in the second functional, once it is predicted to gain under 4 meV more in the first or 8 meV in the second, and that gain is counted. One that runs out of steps may have up to 50 meV left. The size correction (after Kumagai and Oba) uses a static permittivity of 6 to 27 by axis.", "VASP then ran HSE06 on three of the defect's structures and on the perfect cell, with the atoms held. Those are the states that were stable in r²SCAN or might become so, and the hybrid hasn't tested any other charge. The valence-band top is the perfect cell's highest level, moved by r²SCAN's step from its k-point to the true top, and the gap of 2.7 eV is HSE06's by our DFT code. These values leave out spin–orbit coupling, which hardly changes the ground state's gap.", "Only its likeliest places were calculated, so a lower one may have been missed. Only the nearest neighbours are listed, so longer bonds may be left out.", "The remaining notes are on the crystal's structure and ground state.", "The gap in r²SCAN is typically 20 to 30% too narrow, by our tests."], "caution": "Some of these results are doubtful; see the notes after them.", "structure": {"cell": {"a": 7.565, "b": 3.702, "c": 8.61, "beta": 107.87}, "sites": [["K", "2e", 0.203, 0.25, 0.3039], ["Hf", "2e", 0.3259, 0.25, 0.8231], ["S", "2e", 0.657, 0.25, 0.3662], ["S", "2e", 0.6822, 0.25, 0.9657], ["F", "2e", 0.0506, 0.25, 0.7591]], "relaxed_in": "r²SCAN", "starting_structure": "a guess, made by putting other elements into another crystal's structure, and relaxing or resizing it with learned potentials"}, "values": {"host_band_gap_eV": 2.75, "stable_charges": [1, -1], "transition_levels": [{"charges": "+1/-1", "above_valence_band_eV": 2.48, "below_conduction_band_eV": 0.27}]}, "ground_state": {"method": "r²SCAN", "program": "our DFT code", "energy_above_hull_meV_per_atom": 0, "magnetic_order": "none"}, "notes_on_the_results": {"notes": ["As the Fermi level rises through the gap, the defect's charge goes from +1 to −1. (+1/−1) lies 2.48 eV above the valence-band top and 0.27 eV below the conduction-band bottom. It takes more than one electron at once (negative U), and there the charge 0 lies 0.18 eV higher by a hydrogen-like estimate.", "Counting from the valence-band top, the study from r²SCAN's energies, in the same gap, has (+1/−1) at 2.43 eV.", "At a charge of +1, it has 1 S at 1.34 Å. At a charge of −1, it has 3 Hf at 2.02 to 2.08 Å and 3 S at 2.33 to 2.47 Å.", "HSE06 often makes so wide a gap too narrow, by a few tenths of an eV or, in the widest, by over 2 eV, so levels may lie further from one edge or both than is given, and one just inside the true gap may be missed."]}, "run_times": {"this_property": ["Our DFT code, r²SCAN single point (10 atoms, 36 k-points): 15 s on 4 vCPUs (Intel Xeon).", "Our DFT code, HSE06 single point with band energies (10 atoms, 48 k-points, bands at 2 k-points): 1.9 min on 16 vCPUs (Intel Xeon).", "Our DFT code, r²SCAN single point with band energies (10 atoms, 80 k-points, bands at 4 k-points): 20 s on 4 vCPUs (Intel Xeon).", "Our DFT code, r²SCAN DFPT Γ-point phonons, permittivity and Born charges with their ground state (10 atoms, 72 k-points, further k-points of its own for the field's response): 42 s on 16 vCPUs (AMD EPYC).", "pydefect, finite-size charge corrections, 13 runs: 2 to 3 s each on 4 vCPUs (Intel Xeon), summing to 27 s.", "Its runs, timed or not, include those on the perfect crystal, and the semilocal search for the defect's structures."]}}